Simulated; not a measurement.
{"formula": "Sr2Ag4Zn3Sn", "space_group": "P-4m2", "property": "electric field gradients and quadrupole couplings", "method": {"name": "r²SCAN", "program": "dft", "known_error": "In our tests on 74 crystals, 83 quadrupole couplings of various elements lay typically 10% from the measured ones, and within 25% four times in five, though small ones can be far off."}, "notes": ["The gradients are for atoms at rest. Vzz is the tensor's principal value of largest size. A coupling is the size of eQVzz/h, for the isotope's tabulated quadrupole moment Q (Stone, IAEA, INDC(NDS)-0833, 2021). A site's number counts its element's sites in the structure's order.", "Spin–orbit coupling is left out, which can move the gradients at and beside Sn. In our tests it moved some heavy elements' by next to nothing, and Bi's in Bi₂Se₃ by over half."], "caution": "Some of these results are doubtful; see the notes after them.", "values": {"sites": {"Sr": {"Vzz_1e21_V_per_m2": -1.43, "asymmetry": 0.96, "isotope": "87Sr", "quadrupole_coupling_size_MHz": 10.5, "highest_NQR_line_MHz": 1.62}, "Ag1": {"Vzz_1e21_V_per_m2": 6.21, "asymmetry": 0.0}, "Ag2": {"Vzz_1e21_V_per_m2": 5.42, "asymmetry": 0.0}, "Ag3": {"Vzz_1e21_V_per_m2": 5.43, "asymmetry": 0.27}, "Zn1": {"Vzz_1e21_V_per_m2": -0.34, "asymmetry": 0.0, "Vzz_axis": "along c", "isotope": "67Zn", "quadrupole_coupling_size_MHz": 0.993, "highest_NQR_line_MHz": 0.298}, "Zn2": {"Vzz_1e21_V_per_m2": -3.29, "asymmetry": 0.12, "Vzz_axis": "along c (towards a neighbouring Ag)", "isotope": "67Zn", "quadrupole_coupling_size_MHz": 9.72, "highest_NQR_line_MHz": 2.91}, "Sn": {"Vzz_1e21_V_per_m2": -11.4, "asymmetry": 0.0}}}, "structure": {"cell": {"a": 4.492, "c": 11.159}, "sites": [["Sr", "2g", 0, 0.5, 0.2459], ["Ag", "1a", 0, 0, 0], ["Ag", "1b", 0.5, 0.5, 0], ["Ag", "2g", 0, 0.5, 0.6459], ["Zn", "1c", 0.5, 0.5, 0.5], ["Zn", "2g", 0, 0.5, 0.8773], ["Sn", "1d", 0, 0, 0.5]], "relaxed_in": "r²SCAN", "starting_structure": "a calculated one from the Alexandria database"}, "ground_state": {"method": "r²SCAN", "program": "dft", "energy_above_hull_meV_per_atom": 82, "magnetic_order": "none"}, "notes_on_the_results": {"notes": ["At Zn1, a coarser mesh of k-points changes the gradient by 21%.", "At Sr, Ag1, Ag2, Ag3 and Sn, a coarser mesh of k-points may change the gradient by up to a quarter, or by 0.04 × 10²¹ V/m² where it is small.", "Where the asymmetry is near 1, Vzz's sign and axis say little."]}, "run_times": {"this_property": ["r²SCAN single point with electric field gradients (10 atoms, 1,690 k-points): 30 s on 16 vCPUs (AMD EPYC).", "r²SCAN single point with electric field gradients (10 atoms, 784 k-points): 58 s on 4 vCPUs (AMD EPYC).", "Together these used 12 vCPU-minutes."]}}